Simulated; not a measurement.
{"formula": "RbAg3HfSe4", "space_group": "P-43m", "property": "Bader charges", "method": {"name": "r²SCAN+rVV10, with Bader's analysis of the density", "program": "our DFT code", "known_error": "In our tests on over 100 crystals, our DFT code's and VASP's mean charges of an element differed by 0.01 e in the median, and by about 0.3 e at most, in perchlorates, where our DFT code's match a calculation with all the electrons."}, "notes": ["A Bader charge is not an oxidation state: in a salt it's usually smaller, and in an alloy it also counts how the atoms share the space.", "Our own script averages the atoms' charges, and gives any maximum of the density on a bond between two like atoms of a non-metal or metalloid to those atoms.", "The values leave out spin–orbit coupling.", "The remaining notes are on the crystal's structure and ground state.", "r²SCAN+rVV10 puts Cu's and Ag's filled d levels too high, so such a compound's gap is typically 0.6 to 1.1 eV too narrow, and can close."], "values": {"mean_charges_e": {"Rb": 0.82, "Ag": 0.27, "Hf": 1.93, "Se": -0.89}, "mean_basin_volumes_Å3": {"Rb": 30.2, "Ag": 26.5, "Hf": 14.8, "Se": 36.9}}, "structure": {"cell": {"a": 6.51}, "sites": [["Rb", "1a", 0, 0, 0], ["Ag", "3c", 0, 0.5, 0.5], ["Hf", "1b", 0.5, 0.5, 0.5], ["Se", "4e", 0.2782, 0.2782, 0.2782]], "relaxed_in": "r²SCAN+rVV10", "starting_structure": "a calculated one from the Open Quantum Materials Database"}, "ground_state": {"method": "r²SCAN+rVV10", "program": "our DFT code", "energy_above_hull_meV_per_atom": 97, "magnetic_order": "none"}, "run_times": {"this_property": ["Our DFT code, r²SCAN+rVV10 single point with Bader charges (9 atoms, 128 k-points): 28 s on 4 vCPUs (Intel Xeon)."]}}